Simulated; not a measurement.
{"formula": "SnTe", "space_group": "P6_3/mmc", "property": "optical response and colour of a metal", "method": {"name": "r²SCAN+rVV10", "program": "dft", "known_error": "In our tests on 21 metals, its reflectance near 633 nm missed the measured one by 4 percentage points in the median, but by 19 to 28 in copper, TiN and AuAl₂, and in an earlier test by 38 in VN."}, "notes": ["The spectrum is that of independent particles, without local fields or spin–orbit coupling. The free electrons' damping isn't calculated, but taken as 0.1 eV. The transitions between bands are smeared by 0.1 eV, and their lifetimes, which would smooth peaks and dips, are left out.", "A reflectance is a flat surface's at normal incidence, and the colour is that of its mirror reflection in daylight. They and ε are means over polarisations. The film is free-standing and has that mean ε, and the sunlight is AM1.5G. The sphere is far smaller than the wavelength, and a value for a range is a mean over photon energy.", "The lowest plasmon is taken as the first energy at which ε₁ rises through zero with an ε₂ under 2, or under 5 if that zero is sharp. The strongest peak of energy loss can lie far higher. Over 8 eV ε₁ often grazes zero, so the plasmon can be many eV wide, and another zero could have counted. Its energy hasn't been tested against measurement."], "values": {"unscreened_plasma_energy_of_free_electrons_eV": 2.5, "least_unscreened_plasma_energy_over_polarisations_eV": 2.03, "polarisation_of_plasmon_and_onset": "along c", "lowest_plasmon_eV": 14.44, "interband_onset_eV": 0.79, "reflectance_percent": {"450 nm": 65, "550 nm": 65, "633 nm": 61, "650 nm": 61}, "permittivity_at_633_nm": {"ε1": 17, "ε2": 39}, "interband_ε2": {"0.5 eV": 0.83, "0.75 eV": 0.59, "1 eV": 8.1, "1.25 eV": 19, "1.5 eV": 24, "2 eV": 40, "3 eV": 19, "5 eV": 7.0}, "colour_CIELAB": {"L*": 84, "a*": -2, "b*": -1, "C*": 2}, "sunlight_absorbed_by_an_opaque_piece_percent": 43, "daylight_through_a_10_nm_film_percent": 9, "width_of_hyperbolic_range_eV": 0.0, "absorption_of_a_small_sphere_in_water_um2_per_um3": {"400 to 700 nm": 8.0, "700 to 1350 nm": 1.5}, "mean_interband_ε2_from_800_to_2500_nm": 10}, "structure": {"cell": {"a": 4.345, "c": 7.881}, "sites": [["Sn", "2a", 0, 0, 0], ["Te", "2c", "1/3", "2/3", 0.25]], "relaxed_in": "r²SCAN+rVV10", "starting_structure": "a calculated one from the Alexandria database"}, "ground_state": {"method": "r²SCAN+rVV10", "program": "dft", "energy_above_hull_meV_per_atom": 68, "magnetic_order": "none"}, "notes_on_the_results": {"notes": ["The free electrons' plasma energy is 2.50 eV (2.0 across c and 3.3 along c). The plasmon is given for light polarised along c, where the crystal conducts best. That polarisation's ε₁ first rises through zero at 0.52 eV, but with an ε₂ of 7.4 that is too damped to count as a plasmon. The lowest zero that is sharp, or has little loss, is the plasmon at 14.44 eV.", "Up to 8 eV, the mean ε₂ of the transitions between bands has a local peak of 45 at 2.2 eV. For light polarised along c, the ε₂ of the transitions between bands first reaches 1 at 0.79 eV. A clear window, in which it stays under 1 just above the plasmon, is looked for only where the plasmon lies under 5 eV.", "At 633 nm, depending on the polarisation, it reflects 58% across c and 67% along c, a contrast of 9 points.", "The absorption of a small sphere of it in water has no strong, clear peak between 0.5 and 5 eV, but rises to 80 μm² per μm³ by 5 eV. The sphere's plasmon needs ε₁ near −3.5 and a small ε₂.", "From 0.43 eV to 0.51 eV, ε₁ is negative for one polarisation and positive for another, and that is the widest of several such stretches. But to count as hyperbolic it has to be larger in size than ε₂ in both, and no such range is 0.05 eV wide. Within that stretch it comes nearest at 0.47 eV, where ε is 4.6 + 5.4i across c and −8.7 + 9.9i along c.", "The remaining notes are on the crystal's structure and ground state.", "The crystal lies 68 meV per atom above another structure of this formula, a measured one (COD 4031692) in space group Fm-3m."]}, "run_times": {"this_property": ["r²SCAN+rVV10 single point with independent-particle optics (4 atoms, 600 k-points, 68 bands, k·p interpolation between the k-points): 76 s on 4 vCPUs (Intel Xeon)."]}}